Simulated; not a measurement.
{"film": "amorphous In–Ga–Zn oxide (In:Ga:Zn = 10:1:1)", "defect": "an oxygen vacancy", "method": "Plane-wave PAW DFT in VASP 6.6.1, with the potentials In_d, Ga_d_GW, Zn, O and H, at 450 eV, in a periodic amorphous cell of about 72 metal atoms, made self-consistent at the one k-point (¼, ¼, ¼). Each run begins with a rough one in PBEsol, which in a charged cell gives a BRMIX warning, as it starts from neutral atoms. Every run is a single point at a structure that r²SCAN relaxed in our DFT code, in a cell that a learned potential had quenched. A defect's structure is a minimum from a search about one site. It needn't be the lowest there, nor its charge the stable one. The cell has one defect for about 100 O, and a uniform background cancels any charge. Its O are matched to the perfect film's by the least movement, which also names any vacant site, and a distance from the defect is from the nearest of that site and its H. r²SCAN and LAK are meta-GGAs, and HSE06 is a screened hybrid. A shift is a core electron's binding energy, as XPS sees it, less its element's mean in the perfect cell. An initial-state shift has no hole, and is that of the depth of r²SCAN's 1s level, for the metals too. A shift with the hole comes from the cost in total energy of taking an electron from one atom's O 1s, In 3d, Ga 2p or Zn 2p shell and out of the cell, while the valence electrons relax, without spin, and the atoms and the other core electrons are held. That cost less the 1s level's depth is set against its mean over eight O, or two atoms of that metal, drawn at random from the perfect cell, and the difference is added to the initial-state shift. A defect's cell is aligned with the perfect one on the levels of the half of the atoms that lie furthest from the defect. The atoms described are any hydroxyl's O, the nearest metal to any H on metal and, where electrons are trapped, the nearby metal or pair of metals whose spheres gain most s electrons in r²SCAN. Beside an H, those must also match the metals that hold the electrons in our DFT code. If that leaves no O or no metal, the most changed one is added, which is that within 4 Å whose 1s level the defect moves most, up or down. In, Ga and Zn count as bonded to O within 2.65, 2.35 and 2.5 Å, and to H within 2.45, 2.2 and 2.25, and H to O within 1.3.", "film's_making": "The film is modelled by 7 cubic, periodic and stoichiometric cells of 177 atoms, with no surface and no hydrogen of their own. A learned potential cooled each from a melt, at 30 K/ps from 1,900 to 700 K, at no pressure. Most compositions were cooled more slowly, but those like this one then tend to crystallise. 1 more of this film's cells was dropped for beginning to crystallise. r²SCAN relaxed the cells to zero pressure, though a cube keeps a shear stress of about 1 GPa, and aged them: it put a vacancy (neutral, and +2) or a proton at each O, or a hydride beside each metal atom, relaxed, undid that and relaxed again, and kept any form that was over 0.04 eV lower with no O–O or metal–metal bond. A wider search can still find lower ones. A sputtered or ALD film isn't made so, and its structure may differ.", "known_errors": "An initial-state shift can have the wrong sign beside a defect: in our first 450 or so defects, r²SCAN's hole added 0.4 to 1.0 eV at a hydroxyl, and took 0.3 to 1.0 eV from a metal with trapped electrons, 0.2 ± 0.1 from a hydride's metal and 0.1 ± 0.2 from an O beside a vacancy. Beside a charged defect that was alone, with no free carriers, the shifts would be roughly 0.2 eV higher for each positive charge and lower for each negative one, which can be 100% of them, and that isn't added. The few drawn atoms leave the zero of the shifts with a hole unsure by about 0.04 eV, or 8% of a shift of 0.5 eV. In five defects' cells, a cutoff of 600 eV or four k-points moved r²SCAN's shifts by at most 0.01 eV, or 2% of their mean size. Between gases, such shifts were within about 5% of those of PySCF with all electrons, though each metal had only two or three gases. No larger cell was tried, and no second code has repeated a film.", "lab_check": "Against hydroxyls' measured O 1s shifts in eight crystalline hydroxides and oxyhydroxides, r²SCAN's were 14% (0.16 eV) off on average, mostly too small, which passes our bar of 25%. LAK's and HSE06's were 12% off. In amorphous InGaZnO₄, ZnGa₂O₄ and ZnAl₂O₄, seven separations of O 1s from a metal's line, less the same in that metal's own oxide, were 92% (0.23 eV) off in r²SCAN, which misses that bar, though the sources themselves scatter by 0.1 to 0.3 eV. The shifts of metal–metal bonds in GaSe and InSe had the right sign and were 33% too small, but are too few for a test. No shift at a vacancy or a hydride was checked.", "series": "XPS shifts: oxygen vacancies in amorphous In–Ga–Zn oxide (In:Ga:Zn = 10:1:1)", "cell": {"name": "cell 3, site 87", "atoms_with_no_defect": "In60 Ga6 Zn6 O105", "side_Å": 13.24, "film's_density_g/cm³": 6.57}, "charge": "0", "metals_about_the_vacant_site_in_the_perfect_film": "In4", "atoms_within_4_Å_of_the_defect_or_described_below,_by_their_numbers_in_this_cell,_xyz_in_Å": "the vacant site: 0.00 0.00 0.00; In 15: 1.17 0.08 -1.29; In 46: 0.98 0.28 2.01; O 160: 0.15 2.12 1.40; In 24: -1.04 2.34 -0.43; In 33: -1.93 -1.29 -1.38; O 121: -0.31 -0.72 -2.65; O 174: -2.26 0.79 -1.57; O 103: 0.19 1.92 -2.25; O 87: 1.69 -2.20 -1.24; O 104: -2.84 -1.17 0.49; O 150: 2.22 -1.56 1.63; O 147: -0.37 -0.84 3.24; Ga 64: 1.66 -2.94 0.45; O 131: 2.91 1.19 1.43; O 138: -2.54 2.15 1.32; Zn 68: 1.80 3.06 0.71; Ga 62: -1.23 0.96 -3.30; O 99: 3.16 -0.14 -1.84; O 86: 0.02 -3.64 0.84; O 137: -1.33 -3.28 -1.79", "about_this_form": ["In r²SCAN this form's highest filled level lies over the conduction edge or within 0.3 eV of it, so in a larger cell the band may take its electrons."], "atoms": [{"line": "O 1s of atom 160", "is": "the most changed O within 4 Å", "neighbours_(and_how_many_O_each_metal_has)": "Zn at 2.02 Å (5 O), In at 2.12 Å (5 O), In at 2.19 Å (6 O), In at 2.23 Å (6 O)", "from_the_defect_Å": 2.54, "in_the_perfect_film": "Zn at 1.98 Å (5 O), In at 2.13 Å (6 O), In at 2.15 Å (6 O), In at 2.22 Å (7 O)", "moved_from_there_Å": 0.18, "initial-state_shift_in_r²SCAN_eV": 0.06, "of_which_the_change_from_the_perfect_film_eV": 0.45, "shift_with_the_hole_eV": {"r²SCAN": -0.29, "LAK": -0.39, "HSE06": -0.38}}, {"line": "In 3d of atom 15", "is": "a metal with a share of the trapped electrons", "neighbours": "O at 2.08, 2.16, 2.30 and 2.34 Å; nearest metal Ga at 3.25 Å", "from_the_defect_Å": 1.74, "in_the_perfect_film": "O at 2.02, 2.11, 2.11, 2.18 and 2.37 Å; nearest metal Ga at 3.14 Å", "moved_from_there_Å": 0.39, "s_electrons_gained_in_r²SCAN": 0.11, "initial-state_shift_in_r²SCAN_eV": 0.22, "of_which_the_change_from_the_perfect_film_eV": 0.16, "shift_with_the_hole_eV": {"r²SCAN": -0.77, "LAK": -0.82, "HSE06": -0.9}}, {"line": "In 3d of atom 46", "is": "a metal with a share of the trapped electrons", "neighbours": "O at 2.12, 2.14, 2.15, 2.21 and 2.25 Å; nearest metal Zn at 3.18 Å", "from_the_defect_Å": 2.26, "in_the_perfect_film": "O at 2.13, 2.14, 2.18, 2.18, 2.21 and 2.28 Å; nearest metal Zn at 3.20 Å", "moved_from_there_Å": 0.09, "s_electrons_gained_in_r²SCAN": 0.05, "initial-state_shift_in_r²SCAN_eV": 0.12, "of_which_the_change_from_the_perfect_film_eV": 0.37, "shift_with_the_hole_eV": {"r²SCAN": -0.39, "LAK": -0.45, "HSE06": -0.46}}], "other_atoms_within_4_Å": {"columns": "the atom (and its neighbours), its distance from the defect in Å, its initial-state shift in r²SCAN, and the change in that from the perfect film, in eV", "rows": ["In 24 (6 O, was 7 O) 2.60 0.08 0.03", "In 33 (5 O) 2.70 0.27 0.22", "O 121 (In3Ga) 2.77 -0.13 0.26", "O 174 (In3Ga) 2.86 0.02 0.21", "O 103 (In3Ga) 2.97 0.08 0.03", "O 87 (In3Ga) 3.04 0.23 -0.01", "O 104 (In4) 3.11 0.18 -0.03", "O 150 (In3Ga) 3.17 0.81 0.12", "O 147 (In3) 3.37 0.20 0.07", "Ga 64 (4 O) 3.41 0.04 -0.01", "O 131 (In3Zn) 3.45 -0.20 0.04", "O 138 (In4) 3.58 -0.25 -0.01", "Zn 68 (5 O) 3.62 -0.40 0.09", "Ga 62 (6 O) 3.65 0.04 0.14", "O 99 (In3, was In4) 3.66 -0.31 -0.26", "O 86 (In2Ga) 3.73 -0.02 0.00", "O 137 (In4) 3.96 0.33 0.07"]}, "initial-state_shifts_in_r²SCAN_of_the_cell's_104_O": {"mean_change_from_the_perfect_film_of_the_13_within_4_Å_eV": 0.07, "greatest_eV": {"here": 1.28, "at_the_same_sites_in_the_perfect_film": 1.23}, "number_over_+0.8_eV": {"here": 2, "at_the_same_sites_in_the_perfect_film": 1}}, "mean_seconds_for_one_hole_on_16_vCPUs,_with_the_last_two_starting_from_r²SCAN's_orbitals": {"the start in PBEsol": 287, "r²SCAN": 455, "LAK": 571, "HSE06": 2785}, "run_times": ["r²SCAN ground state, with core levels and field gradients, in VASP, 2 runs (176 to 177 atoms): 698 to 758 s each on 16 vCPUs (AMD EPYC).", "single points with a core hole in r²SCAN, then LAK, then HSE06, in VASP, 3 runs (176 atoms): 3,798 to 4,369 s each on 16 vCPUs (AMD EPYC, Intel Xeon).", "LAK ground state, with core levels and field gradients, in VASP (176 atoms): 659 s on 16 vCPUs (Intel Xeon).", "HSE06 ground state, with core levels and field gradients, in VASP (176 atoms): 3,601 s on 16 vCPUs (AMD EPYC)."]}